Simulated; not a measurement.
{"formula": "C", "space_group": "Fd-3m", "property": "the optical frequencies, with the atoms that move in each", "method": {"name": "lattice dynamics at Γ, starting from the crystal as relaxed in r²SCANh", "program": "our DFT code", "run_in": "r²SCANh", "as_run": ["Our DFT code calculated the vibrations at Γ by perturbation theory in r²SCANh, for the relaxed crystal."], "in_general": "The harmonic frequencies at the zone centre of the primitive cell are calculated in the ground state's own method and magnetic order, for a metal or an insulator. They leave out the longitudinal shift, anharmonicity and the rest of the zone, so they can't show that a crystal is stable. Against 15 or more crystals' measurements, r²SCAN's and HSE06's highest frequency was typically 2 or 3% off, more if soft. Our DFT code gives the force constants, or VASP the forces on displaced atoms, from which our own scripts take them. The scripts impose the crystal's symmetry and the acoustic sum rule, and find the modes."}, "notes": ["Our DFT code calculated the vibrations at Γ by perturbation theory in r²SCANh, for the relaxed crystal."], "values": {"lowest_optical_vibration_at_Γ_in_cm⁻¹": 1351, "highest_vibration_at_Γ_without_the_longitudinal_shift_in_cm⁻¹": 1351}, "structure": {"origin_choice": 2, "cell": {"a": 3.552}, "sites": [["C", "8a", 0.125, 0.125, 0.125]], "relaxed_in": "r²SCANh", "starting_structure": "a measured one from the Crystallography Open Database"}, "notes_on_the_results": {"notes": ["Optical vibrations at Γ in cm⁻¹: 1351 (×3).", "The root mean square of all the frequencies at Γ, with the three acoustic ones as zero, is 955 cm⁻¹."]}, "run_times": {"this_calculation": ["Our DFT code, r²SCANh DFPT Γ-point phonons with their ground state (2 atoms, 9×9×9 k-mesh): 4 s on 16 vCPUs (Intel Xeon)."]}}